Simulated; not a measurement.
{"what": "Decomposition of MoOF in the gas", "formula": "MoOF", "about": "The first step by which one uncharged molecule falls into two, in the gas, which competes with atomic layer deposition. Routes of several steps, chains of radicals, reactions between molecules and those on surfaces weren't searched, and any of them can be far faster. The molecule is a precursor, a co-reactant or a possible by-product of a cycle that deposits a conductor, and may never have been made. Formulas show which atoms are joined, and no multiple bonds.", "method": {"program": "The DFT code, in Gaussian basis sets, with all electrons and scalar relativity (X2C), but for the values that are marked as in plane waves.", "search": "The learned potential OrbMol-v2 searched each species' shapes, conformers and spins. It also ranked the breaking of every bond outside a ring, and the usual eliminations, in which an atom or group moves through a ring of up to six to another that then leaves. It sought the saddles of up to six with low products. DFT followed the loss of each ligand from a metal, and what the potential found likeliest of the rest. Retro-ene steps, those that break two bonds of a ring, and most within one alkyl group weren't searched.", "structures": "The lowest few forms of each low spin, and the saddles, were relaxed in PBE0-D3(BJ), which also gave the harmonic vibrations. That used x2c-TZVPPall on C and H, and the energies' basis on other atoms.", "energies": "Single points on those structures, each with a search for lower electronic states, in x2c-TZVPPall (quadruple zeta from K on) with added diffuse functions, and with no counterpoise correction. Open shells are unrestricted, and so is a singlet where that lowers it. Each species has the spin that is lowest in ωB97M-V, which is the main method, and a saddle has the molecule's. ωB97M(2) is a double hybrid, which can fail badly for a partly filled d shell.", "CCSD(T)": "On restricted Hartree–Fock orbitals, in x2c-TZVPPall, plus MP2's change on going to x2c-QZVPPall with added diffuse functions. Hf to Hg instead have cc-pwCVTZ-PP and cc-pwCVQZ-PP, with core potentials. The valence is correlated, with any shells just under it. It isn't extrapolated to a complete basis.", "plane_waves": "Four functionals that are used on metals' surfaces are shown for comparison, and enter no rate. They are PAW single points on the same structures and spins, with 10 Å or more between periodic images, and cutoffs centred on 510 or 570 eV. RPBE has no dispersion, and optB88-vdW is close kin to rev-vdW-DF2, so their agreement shows little.", "thermal_terms": "An ideal gas of rigid rotors with unscaled harmonic vibrations, in one conformer. The entropy of modes under about 100 cm⁻¹ is damped by Grimme's formula. All the methods share these terms, and the spin–orbit shift.", "charges_and_bond_orders": "Intrinsic charges come from the DFT code's own form of intrinsic atomic orbitals, and bond orders are Wiberg–Mayer indices in similar orbitals.", "rates": "A channel with a saddle has transition-state theory's rate, with no tunnelling. One without is a rough ceiling, as no path was calculated: the equilibrium constant, times the rate at which its products would rejoin at every collision of hard spheres 5 Å across. That ceiling and kT/h cap every channel. A barrier to rejoining, a change of spin or the need to line up can make the real rate lower by powers of ten. Each is then slowed to 100 Pa of N2 by Lindemann and Hinshelwood's formula, with strong collisions and harmonic states. They're forward rates alone, and an error of 10 kJ/mol changes one 8-fold at 300 °C. The shared entropies' error can be tenfold too, and isn't in the spread."}, "check_against_measurements": "On 30 measured transition metals' bond enthalpies (nearly all to F, Cl or methyl, and none of them to Zr or Hf), ωB97M-V is off by a mean of 18 kJ/mol (4.8%), and passes the marks that were set beforehand. Against 5 measured rates of silanes' and aluminium alkyls' eliminations at high pressure, the rates were off by a mean factor of 18.1 in ωB97M-V, 19.8 in PBE0-D3(BJ) and 86.0 in r²SCAN-D4. As free-energy barriers, in ωB97M-V, 8 differences between them of over 0.2 eV (0.68 on average) were 29% off, and 100% had the right sign. So ωB97M-V missed our pass mark (tenfold, with differences under 50% off and 85% right in sign). No transition metal's rate was checked, nor the slowing at low pressure.", "searched": {"starts_of_the_molecule": 18, "channels_ranked_by_the_learned_potential": 2, "saddles_sought": 0, "saddles_that_it_found": 0}, "channels": [{"reaction": "MoOF → MoO + F", "how": "a ligand leaves the metal", "products_less_the_molecule": {"enthalpy_at_298_K_kJ_per_mol": {"ωB97M-V": 588.5, "PBE0-D3(BJ)": 572.8, "r²SCAN-D4": 586.5, "ωB97M(2)": 591.9, "CCSD(T)": 587.1}, "agreement": "They agree on its sign, and span 19 kJ/mol, or 3% of ωB97M-V's.", "the_same_in_plane_waves": {"rev-vdW-DF2": 619.4, "r²SCAN+rVV10": 590.1, "optB88-vdW": 612.9, "RPBE": 579.4}, "spin–orbit_shift_within_those_kJ_per_mol (self-consistent two-component PBE0's)": -2.8, "PBE0-D3(BJ)_entropy_at_298_K_and_1_bar_J_per_mol_K": 112}, "ceiling_on_the_forward_rate_at_300_°C": {"log10_per_s_in_100_Pa_of_N2": {"ωB97M-V": -43.3, "PBE0-D3(BJ)": -41.9, "r²SCAN-D4": -43.1, "ωB97M(2)": -43.6, "CCSD(T)": -43.2}, "in_ωB97M-V": {"at_high_pressure": {"log10_per_s": -37.7, "Arrhenius_energy_kJ_per_mol": 589, "log10_of_the_prefactor_per_s": 15.9}, "log10_of_the_share_of_10_Pa_of_this_reactant_that_this_step_alone_would_split_at_equilibrium": -21.8}}}, {"reaction": "MoOF → MoF + O", "how": "a ligand leaves the metal", "products_less_the_molecule": {"enthalpy_at_298_K_kJ_per_mol": {"ωB97M-V": 615.0, "PBE0-D3(BJ)": 605.8, "r²SCAN-D4": 633.1, "ωB97M(2)": 656.9, "CCSD(T)": 638.5}, "agreement": "They agree on its sign, and span 51 kJ/mol, or 8% of ωB97M-V's.", "the_same_in_plane_waves": {"rev-vdW-DF2": 703.7, "r²SCAN+rVV10": 637.3, "optB88-vdW": 691.2, "RPBE": 654.8}, "spin–orbit_shift_within_those_kJ_per_mol (self-consistent two-component PBE0's)": -0.8, "PBE0-D3(BJ)_entropy_at_298_K_and_1_bar_J_per_mol_K": 120}, "ceiling_on_the_forward_rate_at_300_°C": {"log10_per_s_in_100_Pa_of_N2": {"ωB97M-V": -45.8, "PBE0-D3(BJ)": -44.9, "r²SCAN-D4": -47.4, "ωB97M(2)": -49.5, "CCSD(T)": -47.9}, "in_ωB97M-V": {"at_high_pressure": {"log10_per_s": -39.8, "Arrhenius_energy_kJ_per_mol": 614, "log10_of_the_prefactor_per_s": 16.2}, "log10_of_the_share_of_10_Pa_of_this_reactant_that_this_step_alone_would_split_at_equilibrium": -22.9}}}], "these_channels_together": {"conditions": "10 Pa of the vapour in 100 Pa of N2. In ωB97M-V at 300 °C the fastest is MoOF → MoO + F, which has only a ceiling. It's for single molecules, with no oligomer counted.", "fastest_of_them_at_300_°C": "the same in every method", "log10_of_the_ceiling_on_the_forward_rate_per_s": {"100 °C": {"ωB97M-V": -71.7, "PBE0-D3(BJ)": -69.5, "r²SCAN-D4": -71.4, "ωB97M(2)": -72.1, "CCSD(T)": -71.5}, "200 °C": {"ωB97M-V": -54.5, "PBE0-D3(BJ)": -52.8, "r²SCAN-D4": -54.3, "ωB97M(2)": -54.8, "CCSD(T)": -54.3}, "300 °C": {"ωB97M-V": -43.3, "PBE0-D3(BJ)": -41.9, "r²SCAN-D4": -43.1, "ωB97M(2)": -43.6, "CCSD(T)": -43.2}, "400 °C": {"ωB97M-V": -35.5, "PBE0-D3(BJ)": -34.3, "r²SCAN-D4": -35.3, "ωB97M(2)": -35.7, "CCSD(T)": -35.3}}, "spread_across_methods_in_powers_of_ten": {"100 °C": 2.6, "200 °C": 2.1, "300 °C": 1.7, "400 °C": 1.4}, "°C_at_which_the_ceiling_on_the_forward_rate_reaches_0.01_per_s": {"ωB97M-V": "over 800", "PBE0-D3(BJ)": "over 800", "r²SCAN-D4": "over 800", "ωB97M(2)": "over 800", "CCSD(T)": "over 800"}, "°C_at_which_MoOF → MoO + F_alone_would_split_1%_of_10_Pa_of_its_reactant_at_equilibrium": {"ωB97M-V": "over 800", "PBE0-D3(BJ)": "over 800", "r²SCAN-D4": "over 800", "ωB97M(2)": "over 800", "CCSD(T)": "over 800"}}, "species": [{"species": "MoOF", "spin_in_ωB97M-V": "quartet", "spins_relaxed_in_DFT": ["doublet", "quartet"], "other_low_spins'_electronic_energies_over_it_kJ_per_mol": {"broken-symmetry doublet": {"ωB97M-V": 40.6, "PBE0-D3(BJ)": 52.0, "r²SCAN-D4": 46.4, "ωB97M(2)": 53.5}}, "in_PBE0-D3(BJ)": {"ligands": [{"ligand": "F", "count": 1, "distances_Å": {"Mo–F": [1.88]}, "summed_bond_order": 0.66, "intrinsic_charge_e": -0.56}, {"ligand": "O", "count": 1, "distances_Å": {"Mo–O": [1.663]}, "summed_bond_order": 2.1, "intrinsic_charge_e": -0.52}], "centre's_charge_e": {"intrinsic": 1.08, "Bader": 1.54}, "dipole_moment_D": 1.38, "highest_filled_level_eV": -6.4, "orbital_gap_eV": 3.68, "zero_point_energy_kJ_per_mol": 11.2, "entropy_at_298_K_J_per_mol_K": 289, "atoms_Å": "Mo 0.000 0.000 0.000; F -0.900 -1.374 0.915; O 1.419 0.269 -0.824"}}, {"species": "MoO", "spin_in_ωB97M-V": "quintet", "spins_relaxed_in_DFT": ["singlet", "triplet", "quintet"], "other_low_spins'_electronic_energies_over_it_kJ_per_mol": {"broken-symmetry triplet": {"ωB97M-V": 26.1, "PBE0-D3(BJ)": 44.0, "r²SCAN-D4": 43.8, "ωB97M(2)": 20.6}, "broken-symmetry singlet": {"ωB97M-V": 52.5, "PBE0-D3(BJ)": 78.6, "r²SCAN-D4": 69.9, "ωB97M(2)": 52.6}}, "in_PBE0-D3(BJ)": {"ligands": [{"ligand": "O", "count": 1, "distances_Å": {"Mo–O": [1.682]}, "summed_bond_order": 2.11, "intrinsic_charge_e": -0.59}], "centre's_charge_e": {"intrinsic": 0.59, "Bader": 0.84}, "atoms_Å": "Mo 0.000 0.000 0.000; O -1.071 1.065 -0.740"}}, {"species": "F", "spin_in_ωB97M-V": "doublet"}, {"species": "MoF", "spin_in_ωB97M-V": "sextet", "spins_relaxed_in_DFT": ["doublet", "quartet", "sextet"], "in_PBE0-D3(BJ)": {"ligands": [{"ligand": "F", "count": 1, "distances_Å": {"Mo–F": [1.891]}, "summed_bond_order": 0.79, "intrinsic_charge_e": -0.57}], "centre's_charge_e": {"intrinsic": 0.57, "Bader": 0.7}, "atoms_Å": "Mo 0.000 0.000 0.000; F -1.075 -0.090 -1.552"}}, {"species": "O", "spin_in_ωB97M-V": "triplet", "other_low_spins'_electronic_energies_over_it_kJ_per_mol": {"broken-symmetry singlet": {"ωB97M-V": 85.8, "PBE0-D3(BJ)": 72.3, "r²SCAN-D4": 61.5, "ωB97M(2)": 87.5}}}], "relaxed_again_in_plane_waves": {"method": "From the same search, relaxed in rev-vdW-DF2 with the spin held, and with vibrations by finite differences. Its entropy is harmonic, at 1 bar, with softer modes raised to 50 cm⁻¹.", "species": [{"species": "MoOF", "in_rev-vdW-DF2": {"spin": "quartet", "entropy_at_298_K_J_per_mol_K": 290, "wavenumbers_cm⁻¹_(imaginary_as_negative)": "179 636 986"}, "other_low_spins'_electronic_energies_over_it_kJ_per_mol": {"doublet": {"rev-vdW-DF2": 44.4, "r²SCAN+rVV10": 45.0, "optB88-vdW": 42.8, "RPBE": 43.9}}}]}, "run_times": ["search over shapes, conformers and spins, with the learned potential OrbMol-v2, 3 runs (2 to 3 atoms): 11 to 16 s each on 4 vCPUs (AMD EPYC).", "rev-vdW-DF2 relaxations and vibrations in plane waves, in the DFT code (3 atoms): 1,057 s on 8 vCPUs (AMD EPYC).", "single points in four functionals in plane waves, in the DFT code, 7 runs (1 to 3 atoms): 52 to 280 s each on 8 vCPUs (AMD EPYC).", "PBE0-D3(BJ) relaxations and vibrations, in the DFT code, 5 runs (1 to 3 atoms): 5 to 474 s each on 4 vCPUs (AMD EPYC).", "single points in four functionals, with PBE0's charges and bond orders, in the DFT code, 9 runs (1 to 3 atoms): 4 to 145 s each on 4 vCPUs (AMD EPYC).", "survey of the ways to fall apart, with the learned potential OrbMol-v2 (3 atoms): 17 s on 4 vCPUs (AMD EPYC).", "PBE0 single points without and with spin–orbit coupling, in the DFT code, 5 runs (1 to 3 atoms): 4 to 24 s each on 4 vCPUs (AMD EPYC).", "CCSD(T) in a triple-zeta basis, and MP2 in a quadruple-zeta one, in the DFT code, 5 runs (1 to 3 atoms): 3 to 43 s each on 4 vCPUs (AMD EPYC)."]}